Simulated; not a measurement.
{"series": "Ions by the loss of X from CHIX, in the gas", "what_changes": "the ligand X", "about": "These values are gathered from the members' own records, and the series may have further members that aren't given here. A pair of members is compared in the methods that have both. The methods disagree on it if two put it in opposite orders, each by more than any stated margin, and it's otherwise too close to tell if one is within that margin. Signs are counted likewise. A percentage is null where the mean size is within the margin. Agreement between methods doesn't show that they're right.", "quantities": [{"quantity": "the threshold at 0 K of dissociative attachment, with the electron on what is lost, in eV", "methods_and_checks": ["A threshold is the least energy that an electron has to bring for the parts at rest, with no barrier or resonance calculated, and a negative one means that the step gives out energy. Single points in PySCF, in a triple-zeta basis with diffuse functions (quadruple zeta for CCSD(T)), on ωB97X-D3(BJ) structures, with a shared spin–orbit shift and, unless the value is vertical, zero-point energy. A member may never have been made. Each ion has the lowest form that any start reached. Other isomers weren't searched for, and may lie lower. Thresholds of attachment aren't checked against measurements."], "members": [{"member": "e⁻ + CHFI → CHI + F⁻ (X = F)", "note": "The methods disagree on the spin of CHI: the triplet is lower in PBE0-D3(BJ) and r²SCAN-D4, by up to 0.25 eV. The relaxed CHI is taken as the singlet in every method. In the reference determinant of CCSD(T), CHI is a mixture of spins (⟨S²⟩ is 0.48, against 0.00 for a pure singlet), which makes CCSD(T) less sure.", "ωB97M-V": 1.51, "PBE0-D3(BJ)": 1.8, "r²SCAN-D4": 1.83, "B2GP-PLYP-D3(BJ)": 1.5, "CCSD(T)": 1.41}, {"member": "e⁻ + CHClI → CHI + Cl⁻ (X = Cl)", "note": "The methods disagree on the spin of CHI: the triplet is lower in PBE0-D3(BJ) and r²SCAN-D4, by up to 0.25 eV. The relaxed CHI is taken as the singlet in every method. In the reference determinant of CCSD(T), CHI is a mixture of spins (⟨S²⟩ is 0.48, against 0.00 for a pure singlet), which makes CCSD(T) less sure.", "ωB97M-V": 0.15, "PBE0-D3(BJ)": 0.46, "r²SCAN-D4": 0.42, "B2GP-PLYP-D3(BJ)": 0.22, "CCSD(T)": 0.1}, {"member": "e⁻ + CHBrI → CHI + Br⁻ (X = Br)", "note": "The methods disagree on the spin of CHI: the triplet is lower in PBE0-D3(BJ) and r²SCAN-D4, by up to 0.25 eV. The relaxed CHI is taken as the singlet in every method. In the reference determinant of CCSD(T), CHI is a mixture of spins (⟨S²⟩ is 0.48, against 0.00 for a pure singlet), which makes CCSD(T) less sure.", "ωB97M-V": -0.23, "PBE0-D3(BJ)": 0.07, "r²SCAN-D4": 0.03, "B2GP-PLYP-D3(BJ)": -0.13, "CCSD(T)": -0.27}], "agreement": {"margin": 0.05, "all methods": {"on_each_member's_sign": {"agree": 2, "disagree": 1}, "on_each_pair's_order": {"agree": 3, "disagree": 0}}, "PBE0-D3(BJ) against ωB97M-V": {"on_each_member's_sign": {"agree": 2, "disagree": 1}, "on_each_pair's_order": {"agree": 3, "disagree": 0}, "mean_difference": 0.3, "mean_absolute_difference_as_percent_of_the_mean_size": 47.6, "mean_absolute_difference_in_changes_between_members_as_percent_of_their_mean_size": 1.1}, "r²SCAN-D4 against ωB97M-V": {"on_each_member's_sign": {"agree": 2, "disagree": 0, "too_close_to_tell": 1}, "on_each_pair's_order": {"agree": 3, "disagree": 0}, "mean_difference": 0.283, "mean_absolute_difference_as_percent_of_the_mean_size": 45.0, "mean_absolute_difference_in_changes_between_members_as_percent_of_their_mean_size": 3.4}, "B2GP-PLYP-D3(BJ) against ωB97M-V": {"on_each_member's_sign": {"agree": 3, "disagree": 0}, "on_each_pair's_order": {"agree": 3, "disagree": 0}, "mean_difference": 0.0533, "mean_absolute_difference_as_percent_of_the_mean_size": 9.5, "mean_absolute_difference_in_changes_between_members_as_percent_of_their_mean_size": 6.3}, "CCSD(T) against ωB97M-V": {"on_each_member's_sign": {"agree": 3, "disagree": 0}, "on_each_pair's_order": {"agree": 3, "disagree": 0}, "mean_difference": -0.0633, "mean_absolute_difference_as_percent_of_the_mean_size": 10.1, "mean_absolute_difference_in_changes_between_members_as_percent_of_their_mean_size": 3.4}}}, {"quantity": "the threshold at 0 K of dissociative ionisation, in eV", "methods_and_checks": ["A threshold is the least energy that an electron has to bring for the parts at rest, with no barrier or resonance calculated, and a negative one means that the step gives out energy. Single points in PySCF, in a triple-zeta basis with diffuse functions (quadruple zeta for CCSD(T)), on ωB97X-D3(BJ) structures, with a shared spin–orbit shift and, unless the value is vertical, zero-point energy. A member may never have been made. Each ion has the lowest form that any start reached. Other isomers weren't searched for, and may lie lower. The check that follows covers only the members that are marked as within it. On 16 measured thresholds of dissociative ionisation (of halomethanes, three hydrides and three carbonyls), ωB97M-V is off by a mean of 0.25 eV (2.1%), which passes the limit of 3% that was set beforehand, as do its trends."], "members": [{"member": "e⁻ + CHFI → CHI⁺ + F + 2 e⁻ (X = F)", "ωB97M-V": 13.48, "PBE0-D3(BJ)": 13.5, "r²SCAN-D4": 13.51, "B2GP-PLYP-D3(BJ)": 13.31, "CCSD(T)": 13.27}, {"member": "e⁻ + CHClI → CHI⁺ + Cl + 2 e⁻ (X = Cl)", "ωB97M-V": 12.37, "PBE0-D3(BJ)": 12.45, "r²SCAN-D4": 12.39, "B2GP-PLYP-D3(BJ)": 12.19, "CCSD(T)": 12.14}, {"member": "e⁻ + CHBrI → CHI⁺ + Br + 2 e⁻ (X = Br)", "ωB97M-V": 11.63, "PBE0-D3(BJ)": 11.8, "r²SCAN-D4": 11.75, "B2GP-PLYP-D3(BJ)": 11.56, "CCSD(T)": 11.51}], "agreement": {"margin": 0.05, "all methods": {"on_each_member's_sign": {"agree": 3, "disagree": 0}, "on_each_pair's_order": {"agree": 3, "disagree": 0}}, "PBE0-D3(BJ) against ωB97M-V": {"on_each_member's_sign": {"agree": 3, "disagree": 0}, "on_each_pair's_order": {"agree": 3, "disagree": 0}, "mean_difference": 0.09, "mean_absolute_difference_as_percent_of_the_mean_size": 0.7, "mean_absolute_difference_in_changes_between_members_as_percent_of_their_mean_size": 8.1}, "r²SCAN-D4 against ωB97M-V": {"on_each_member's_sign": {"agree": 3, "disagree": 0}, "on_each_pair's_order": {"agree": 3, "disagree": 0}, "mean_difference": 0.0567, "mean_absolute_difference_as_percent_of_the_mean_size": 0.5, "mean_absolute_difference_in_changes_between_members_as_percent_of_their_mean_size": 5.4}, "B2GP-PLYP-D3(BJ) against ωB97M-V": {"on_each_member's_sign": {"agree": 3, "disagree": 0}, "on_each_pair's_order": {"agree": 3, "disagree": 0}, "mean_difference": -0.14, "mean_absolute_difference_as_percent_of_the_mean_size": 1.1, "mean_absolute_difference_in_changes_between_members_as_percent_of_their_mean_size": 5.9}, "CCSD(T) against ωB97M-V": {"on_each_member's_sign": {"agree": 3, "disagree": 0}, "on_each_pair's_order": {"agree": 3, "disagree": 0}, "mean_difference": -0.187, "mean_absolute_difference_as_percent_of_the_mean_size": 1.5, "mean_absolute_difference_in_changes_between_members_as_percent_of_their_mean_size": 5.9}}}, {"quantity": "the threshold at 0 K of dissociative attachment, with the electron on what remains, in eV", "methods_and_checks": ["A threshold is the least energy that an electron has to bring for the parts at rest, with no barrier or resonance calculated, and a negative one means that the step gives out energy. Single points in PySCF, in a triple-zeta basis with diffuse functions (quadruple zeta for CCSD(T)), on ωB97X-D3(BJ) structures, with a shared spin–orbit shift and, unless the value is vertical, zero-point energy. A member may never have been made. Each ion has the lowest form that any start reached. Other isomers weren't searched for, and may lie lower. Thresholds of attachment aren't checked against measurements."], "members": [{"member": "e⁻ + CHFI → CHI⁻ + F (X = F)", "ωB97M-V": 3.15, "PBE0-D3(BJ)": 3.19, "r²SCAN-D4": 3.18, "B2GP-PLYP-D3(BJ)": 3.13, "CCSD(T)": 3.04}, {"member": "e⁻ + CHClI → CHI⁻ + Cl (X = Cl)", "ωB97M-V": 2.04, "PBE0-D3(BJ)": 2.14, "r²SCAN-D4": 2.05, "B2GP-PLYP-D3(BJ)": 2.01, "CCSD(T)": 1.92}, {"member": "e⁻ + CHBrI → CHI⁻ + Br (X = Br)", "ωB97M-V": 1.3, "PBE0-D3(BJ)": 1.49, "r²SCAN-D4": 1.42, "B2GP-PLYP-D3(BJ)": 1.39, "CCSD(T)": 1.28}], "agreement": {"margin": 0.05, "all methods": {"on_each_member's_sign": {"agree": 3, "disagree": 0}, "on_each_pair's_order": {"agree": 3, "disagree": 0}}, "PBE0-D3(BJ) against ωB97M-V": {"on_each_member's_sign": {"agree": 3, "disagree": 0}, "on_each_pair's_order": {"agree": 3, "disagree": 0}, "mean_difference": 0.11, "mean_absolute_difference_as_percent_of_the_mean_size": 5.1, "mean_absolute_difference_in_changes_between_members_as_percent_of_their_mean_size": 8.1}, "r²SCAN-D4 against ωB97M-V": {"on_each_member's_sign": {"agree": 3, "disagree": 0}, "on_each_pair's_order": {"agree": 3, "disagree": 0}, "mean_difference": 0.0533, "mean_absolute_difference_as_percent_of_the_mean_size": 2.5, "mean_absolute_difference_in_changes_between_members_as_percent_of_their_mean_size": 5.9}, "B2GP-PLYP-D3(BJ) against ωB97M-V": {"on_each_member's_sign": {"agree": 3, "disagree": 0}, "on_each_pair's_order": {"agree": 3, "disagree": 0}, "mean_difference": 0.0133, "mean_absolute_difference_as_percent_of_the_mean_size": 2.2, "mean_absolute_difference_in_changes_between_members_as_percent_of_their_mean_size": 6.5}, "CCSD(T) against ωB97M-V": {"on_each_member's_sign": {"agree": 3, "disagree": 0}, "on_each_pair's_order": {"agree": 3, "disagree": 0}, "mean_difference": -0.0833, "mean_absolute_difference_as_percent_of_the_mean_size": 3.9, "mean_absolute_difference_in_changes_between_members_as_percent_of_their_mean_size": 5.4}}}]}